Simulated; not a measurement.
{"formula": "Sr3P2F", "space_group": "C2/c", "property": "core-level shift in X-ray photoemission", "of": {"line": "Sr 3d", "reference": "strontium, in space group 225"}, "method": {"name": "r²SCAN without spin–orbit coupling, with a core electron taken out of one atom in a supercell of 72 atoms, and the valence electrons relaxed (ΔSCF). Our own script subtracts the reference crystal's result", "program": "VASP 6.6.1, with our DFT code and pydefect 0.10.1 for a charged supercell's images", "known_error": "Our only tests on halides were five lines of Cl, Br and I, whose shifts lay from 0.3 eV below rough measured ones to 1.7 above them, and in oxides with a gap most shifts were about 1 eV too high."}, "notes": ["The hole leaves the supercell charged. The screening part includes a correction of +0.29 eV for its periodic images, with the electrons' permittivity of 5.5 to 6.2 that our DFT code gives in r²SCAN.", "Counted from the valence band's top, as the known error's measurements of such crystals are too, a shift tells as much of that top as of the atom's charge. Counted from the Fermi level, as most spectra are, the line would lie higher by up to that top's real distance from the conduction band. The top is r²SCAN's, whose error differs between kinds of state, so a small shift between two crystals with unlike tops may be the functional's.", "The sites of Sr are numbered as the structure lists them, and a value without a site is the mean over its atoms.", "A positive shift is a higher binding energy than the reference's. The initial-state part is from the level's depth in the ground state, and the screening part is positive where the hole is screened less well than in the reference. Satellites, vibrations and surfaces are left out.", "The level's depth is from the crystal's own cell, and the screening part from two runs of the supercell with the same settings, with the hole and without. There the hole's atom is a species of its own, and the others may have softer PAW files.", "The reference was calculated at its measured structure.", "The remaining notes are on the crystal's structure and ground state.", "The gap in r²SCAN+rVV10 is typically 20 to 30% too narrow, by our tests."], "structure": {"cell": {"a": 6.181, "b": 14.346, "c": 14.397, "beta": 100.33}, "sites": [["Sr", "4e", 0, 0.0017, 0.25], ["Sr", "4e", 0, 0.6168, 0.25], ["Sr", "8f", 0.1758, 0.3135, 0.3734], ["Sr", "8f", 0.2411, 0.0862, 0.013], ["P", "8f", 0.1418, 0.192, 0.8146], ["P", "8f", 0.2372, 0.1069, 0.4251], ["F", "8f", 0.2071, 0.4943, 0.3402]], "relaxed_in": "r²SCAN+rVV10", "starting_structure": "a calculated one from the Alexandria database"}, "values": {"binding_energy_from_the_valence_band_top_eV": 132.98, "binding_energy_shift_eV": -1.22, "initial_state_part_eV": -2.14, "screening_part_eV": 0.93, "binding_energy_from_the_valence_band_top_by_site_eV": {"Sr1": 132.59, "Sr2": 133.07, "Sr3": 132.93, "Sr4": 133.18}, "binding_energy_shift_by_site_eV": {"Sr1": -1.61, "Sr2": -1.12, "Sr3": -1.27, "Sr4": -1.02}, "initial_state_part_by_site_eV": {"Sr1": -2.6, "Sr2": -2.11, "Sr3": -2.17, "Sr4": -1.91}, "screening_part_by_site_eV": {"Sr1": 0.99, "Sr2": 0.99, "Sr3": 0.9, "Sr4": 0.89}, "counted_from": "the valence band's top", "reference_counted_from": "the Fermi level"}, "ground_state": {"method": "r²SCAN+rVV10", "program": "our DFT code", "energy_above_hull_meV_per_atom": 86, "magnetic_order": "none"}, "run_times": {"this_property": ["Our DFT code, r²SCAN DFPT permittivity and Born charges with their ground state (24 atoms, 30 k-points, further k-points of its own for the field's response): 84 s on 16 vCPUs (Intel Xeon).", "pydefect, image-charge correction: 2 s on 4 vCPUs (AMD EPYC).", "Its runs, timed or not, include those on its reference."]}}